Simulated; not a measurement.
{"formula": "Gd3Cu4Sn4", "space_group": "Immm", "property": "plasma frequency and Fermi velocity", "method": {"name": "r²SCAN", "program": "The DFT code and BoltzTraP2 26.3.1", "known_error": "In our tests on 28 metals, its plasma frequencies missed the measured ones by 13% in the median and were mostly too high, most of all in the magnets Fe and FeSn, at 1.7 and 2.6 times the measured."}, "notes": ["BoltzTraP2 interpolated the bands from 1015 irreducible k-points. The sums over the Fermi surface are at 300 K, without spin–orbit coupling. The plasma frequency is Drude's, unscreened. All electrons are taken to have one mean free path λ, which isn't calculated. Correlations that make electrons heavier are left out.", "These are the figures of the magnetic order that is given, and can change much with that order.", "The remaining notes are on the crystal's structure and ground state.", "r²SCAN can choose the wrong magnetic order in a metal."], "caution": "The crystal's structure or ground state is in some doubt; see the notes after the results.", "values": {"plasma_frequency_eV": 2.98, "rms_fermi_velocity_1e5_m_per_s": 5.9, "resistivity_times_mean_free_path_1e-16_ohm_m2": 34.5, "lowest_plasma_frequency_eV": 2.43, "highest_plasma_frequency_eV": 3.54, "resistivity_times_mean_free_path_along_best_axis_1e-16_ohm_m2": 25.5, "resistivity_times_mean_free_path_along_worst_axis_1e-16_ohm_m2": 49.1}, "structure": {"cell": {"a": 4.488, "b": 6.937, "c": 14.773}, "sites": [["Gd", "2a", 0, 0, 0], ["Gd", "4j", 0.5, 0, 0.3677], ["Cu", "8l", 0, 0.3151, 0.3306], ["Sn", "4h", 0, 0.2017, 0.5], ["Sn", "4i", 0, 0, 0.2166]], "relaxed_in": "r²SCAN", "starting_structure": "a measured one from the Crystallography Open Database"}, "ground_state": {"method": "r²SCAN", "program": "dft", "energy_above_hull_meV_per_atom": 0, "magnetic_order": "antiferromagnetic", "kind_of_order_is_decided_in_this_method": false}, "notes_on_the_results": {"notes": ["The plasma frequency is 3.54 eV along a, 2.86 along b and 2.43 along c, with a root mean square of 2.98. On their own k-mesh, these sums have 0.20 states per eV and atom at the Fermi level.", "The resistivity times λ is 25.5 × 10⁻¹⁶ Ω m² along a, 36.5 along b and 49.1 along c, with a harmonic mean of 34.5.", "The remaining notes are on the crystal's structure and ground state.", "The magnetic order is undecided, since the lowest states are too close to rank with confidence."]}, "run_times": {"this_property": ["r²SCAN single point with band energies, 10 runs (22 atoms, 216 k-points, spin-polarised): from 2.4 min (bands at 63 k-points) to 11 min (bands at 339 k-points) on 16 vCPUs (AMD EPYC), summing to 63 min.", "BoltzTraP2, band interpolation and Boltzmann transport, 4 runs (22 atoms, 10 bands): from 4 s (63 irreducible k-points) to 8 s (1,015 irreducible k-points) on 4 vCPUs, summing to 23 s.", "Together these used 17 vCPU-hours."]}}